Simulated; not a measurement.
{"film": "amorphous Ga–Zn oxide (Ga:Zn = 5:1)", "defect": "none", "method": "Plane-wave PAW DFT in VASP 6.6.1, with the potentials In_d, Ga_d_GW, Zn, O and H, at 450 eV, in a periodic amorphous cell of about 72 metal atoms, made self-consistent at the one k-point (¼, ¼, ¼). Each run begins with a rough one in PBEsol, which in a charged cell gives a BRMIX warning, as it starts from neutral atoms. Every run is a single point at a structure that r²SCAN relaxed in our DFT code, in a cell that a learned potential had quenched. r²SCAN and LAK are meta-GGAs, and HSE06 is a screened hybrid. A quadrupole coupling, as NMR sees it, is C_Q = eQV_zz/h, where V_zz is the largest principal value in size of the electric field gradient at the nucleus, with the atoms at rest and no spin. η is that tensor's asymmetry, from 0 to 1, and near 1 the sign of C_Q means little. Q is 2.85783 for ²H, −25.58 for ¹⁷O, 772 for ¹¹⁵In, 107 for ⁷¹Ga and 122 for ⁶⁷Zn, in mb (Pyykkö, Mol. Phys. 116, 1328, 2018), the last good to 8%. The cores are frozen, so their polarisation is left out. Semicore r²SCAN frees the s and p shells under the metals' d shells, with their _sv_GW potentials at 520 eV. In, Ga and Zn count as bonded to O within 2.65, 2.35 and 2.5 Å, and to H within 2.45, 2.2 and 2.25, and H to O within 1.3.", "film's_making": "The film is modelled by 8 cubic, periodic and stoichiometric cells of 174 atoms, with no surface and no hydrogen of their own. A learned potential cooled each from a melt, at 10 K/ps from 1,900 to 700 K, at no pressure. r²SCAN relaxed the cells to zero pressure, though a cube keeps a shear stress of about 1 GPa, and aged them: it put a vacancy (neutral, and +2) or a proton at each O, or a hydride beside each metal atom, relaxed, undid that and relaxed again, and kept any form that was over 0.04 eV lower with no O–O or metal–metal bond. A wider search can still find lower ones. A sputtered or ALD film isn't made so, and its structure may differ.", "known_errors": "Against PySCF's r²SCAN with all electrons in 11 small molecules, the gradients at In, Ga and Zn were on average 10 to 12% too small with the usual potentials, and 2 to 4% with semicore ones, which free the next s and p shells. With either they were about 4% too small at O, and 3% too large at H. In four cells of amorphous InGaZnO₄, semicore potentials raised In's by 10%, Ga's by 9% and Zn's by 4%. No value here is corrected for that. In five defects' cells with the usual potentials, a cutoff of 600 eV or four k-points moved an element's in r²SCAN by under 1% on average. No larger cell was tried, and no second code has repeated a film.", "lab_check": "Against seven measured couplings of Zn, Ga and O in crystalline oxides and hydroxides, r²SCAN's median miss was 20%, which misses our bar of 15%, LAK's 20% and HSE06's 18%. r²SCAN's were 20 to 26% too small at three Ga, 43% at the one Zn, and up to 17% too large at three O. With semicore potentials, which we tried afterwards, its median miss was 18%. We found none at In or H, or in a film.", "series": "Quadrupole couplings: perfect cells of amorphous Ga–Zn oxide (Ga:Zn = 5:1)", "cell": {"name": "cell 7", "atoms": "Ga60 Zn12 O102", "side_Å": 12.86, "film's_density_g/cm³": 5.2}, "⁷¹Ga": {"columns": "the atom (and its neighbours), its shortest and longest bonds in Å, C_Q in MHz in r²SCAN, LAK, HSE06 and semicore r²SCAN, and η in r²SCAN", "rows": ["0 (4 O) 1.80 1.94 24.7 24.8 25.7 27.1 0.66", "1 (5 O) 1.86 2.02 9.3 9.4 9.6 9.9 0.78", "2 (4 O) 1.82 1.89 7.8 7.8 8.2 8.5 0.69", "3 (4 O) 1.80 1.88 13.5 13.6 14.1 14.7 0.42", "4 (4 O) 1.83 1.89 -19.5 -19.5 -20.3 -21.6 0.84", "5 (5 O) 1.87 2.04 7.7 7.6 8.0 8.0 0.70", "6 (4 O) 1.80 1.87 -7.9 -7.9 -8.2 -8.6 0.51", "7 (4 O) 1.83 1.87 6.6 6.7 7.0 7.3 0.83", "8 (4 O) 1.80 1.85 13.1 13.1 13.7 14.3 0.38", "9 (4 O) 1.83 1.94 -16.5 -16.6 -17.4 -18.3 0.79", "10 (4 O) 1.80 1.89 21.4 21.4 22.1 23.1 0.27", "11 (4 O) 1.79 1.87 -16.7 -16.6 -17.4 -18.2 0.54", "12 (6 O) 1.89 2.13 -22.3 -22.6 -22.9 -23.5 0.59", "13 (4 O) 1.80 1.90 15.7 15.8 16.2 17.9 0.34", "14 (4 O) 1.81 1.86 8.9 8.9 9.3 9.9 0.88", "15 (4 O) 1.82 1.87 18.4 18.3 19.3 19.5 0.35", "16 (5 O) 1.86 2.06 -10.1 -10.1 -10.4 -10.6 0.42", "17 (4 O) 1.82 1.87 -10.8 -10.8 -11.3 -12.0 0.81", "18 (4 O) 1.80 1.93 -19.1 -19.1 -20.1 -21.1 0.75", "19 (5 O) 1.84 2.08 22.5 22.7 23.3 24.1 0.65", "20 (4 O) 1.81 1.90 -17.1 -17.0 -17.7 -18.6 0.85", "21 (6 O) 1.88 2.29 28.1 28.5 28.7 29.6 0.38", "22 (4 O) 1.80 1.97 23.7 24.0 24.6 25.2 0.15", "23 (5 O) 1.87 1.98 13.9 13.9 14.4 15.1 0.16", "24 (4 O) 1.84 1.89 -15.1 -15.0 -15.7 -16.7 0.87", "25 (4 O) 1.81 1.95 28.3 28.5 29.0 30.6 0.05", "26 (5 O) 1.86 2.14 22.6 22.7 23.1 24.6 0.33", "27 (4 O) 1.83 1.90 -13.0 -13.0 -13.4 -14.1 0.69", "28 (4 O) 1.84 1.89 15.1 15.1 15.6 16.2 0.44", "29 (4 O) 1.81 1.90 18.6 18.7 19.3 19.6 0.65", "30 (5 O) 1.85 1.99 10.1 10.1 10.4 11.4 0.75", "31 (5 O) 1.88 2.04 29.0 29.1 29.8 31.8 0.96", "32 (4 O) 1.80 1.88 -16.6 -16.7 -17.3 -18.7 0.54", "33 (4 O) 1.83 1.87 -8.7 -8.7 -9.1 -9.5 0.29", "34 (4 O) 1.82 1.88 14.7 14.7 15.5 16.0 0.78", "35 (5 O) 1.83 2.14 -17.5 -17.5 -18.2 -18.8 0.85", "36 (4 O) 1.84 1.86 -18.6 -18.4 -19.3 -20.1 0.22", "37 (5 O) 1.88 2.05 18.8 18.8 19.5 20.7 0.84", "38 (4 O) 1.81 1.91 -22.9 -23.0 -23.9 -25.0 0.34", "39 (5 O) 1.87 2.04 -17.9 -18.0 -18.5 -20.0 0.86", "40 (5 O) 1.91 1.98 20.7 20.8 21.4 22.8 0.31", "41 (6 O) 1.90 2.12 -15.2 -15.4 -15.7 -15.8 0.72", "42 (4 O) 1.82 1.86 -9.5 -9.4 -9.9 -10.2 0.29", "43 (4 O) 1.83 1.90 -17.9 -17.8 -18.4 -20.1 0.38", "44 (4 O) 1.84 1.90 17.5 17.5 18.1 19.8 0.94", "45 (4 O) 1.82 1.89 18.8 18.9 19.6 20.6 0.70", "46 (4 O) 1.78 1.89 -14.3 -14.2 -15.1 -15.3 0.68", "47 (4 O) 1.84 1.90 14.7 14.7 15.2 15.9 0.93", "48 (4 O) 1.79 1.86 -15.0 -15.0 -15.8 -16.3 0.43", "49 (5 O) 1.89 2.10 -20.4 -20.6 -21.2 -22.7 0.35", "50 (4 O) 1.80 1.89 -16.4 -16.4 -17.2 -17.5 0.61", "51 (5 O) 1.87 2.14 -10.1 -10.3 -10.5 -10.8 0.31", "52 (4 O) 1.82 1.92 18.1 18.3 19.0 19.9 0.40", "53 (4 O) 1.80 1.89 30.1 30.1 31.0 32.0 0.25", "54 (4 O) 1.83 1.90 19.9 20.1 20.4 21.6 0.43", "55 (4 O) 1.77 1.88 -21.0 -21.0 -22.1 -23.0 0.76", "56 (4 O) 1.85 1.86 -9.4 -9.3 -9.5 -10.3 0.69", "57 (5 O) 1.88 2.07 -22.4 -22.6 -23.3 -24.7 0.99", "58 (4 O) 1.83 1.87 -11.1 -11.1 -11.7 -12.5 0.53", "59 (5 O) 1.87 1.95 24.3 24.3 25.1 25.9 0.54"], "mean_size_of_C_Q_MHz": {"all": {"r²SCAN": 16.8, "LAK": 16.9, "HSE06": 17.5, "semicore r²SCAN": 18.3}, "the 41 with 4 O": {"r²SCAN": 16.3, "LAK": 16.3, "HSE06": 16.9, "semicore r²SCAN": 17.7}, "the 16 with 5 O": {"r²SCAN": 17.3, "LAK": 17.4, "HSE06": 17.9, "semicore r²SCAN": 18.9}, "the 3 with 6 O": {"r²SCAN": 21.9, "LAK": 22.1, "HSE06": 22.5, "semicore r²SCAN": 23.0}}}, "⁶⁷Zn": {"columns": "the atom (and its neighbours), its shortest and longest bonds in Å, C_Q in MHz in r²SCAN, LAK, HSE06 and semicore r²SCAN, and η in r²SCAN", "rows": ["60 (5 O) 2.02 2.16 25.4 26.0 25.4 25.8 0.22", "61 (4 O) 1.91 2.11 -25.8 -25.9 -27.0 -27.0 0.78", "62 (4 O) 1.94 2.00 15.6 15.9 15.8 16.2 0.58", "63 (4 O) 1.95 2.10 17.6 18.0 17.9 -18.3 0.93", "64 (5 O) 1.91 2.23 35.8 36.3 35.9 37.6 0.59", "65 (4 O) 1.93 2.09 23.1 23.6 23.4 23.8 0.39", "66 (4 O) 1.93 2.03 12.8 13.1 12.9 13.2 0.20", "67 (4 O) 1.92 2.04 -18.6 -18.8 -19.4 -18.7 0.84", "68 (5 O) 1.91 2.39 -25.3 -25.6 -26.1 -25.6 0.93", "69 (4 O) 1.92 2.08 -13.7 -13.7 -14.1 -14.4 0.60", "70 (4 O) 1.86 2.35 44.7 45.3 45.3 46.2 0.77", "71 (5 O) 1.92 2.27 16.2 16.6 16.4 16.7 0.94"], "mean_size_of_C_Q_MHz": {"all": {"r²SCAN": 22.9, "LAK": 23.2, "HSE06": 23.3, "semicore r²SCAN": 23.6}, "the 8 with 4 O": {"r²SCAN": 21.5, "LAK": 21.8, "HSE06": 22.0, "semicore r²SCAN": 22.2}, "the 4 with 5 O": {"r²SCAN": 25.7, "LAK": 26.1, "HSE06": 25.9, "semicore r²SCAN": 26.4}}}, "¹⁷O": {"columns": "the atom (and its neighbours), its shortest and longest bonds in Å, C_Q in MHz in r²SCAN, LAK, HSE06 and semicore r²SCAN, and η in r²SCAN", "rows": ["72 (Ga3) 1.83 1.98 5.25 4.98 5.41 5.28 0.27", "73 (Ga3) 1.80 1.93 5.59 5.27 5.75 5.62 0.34", "74 (Ga3) 1.83 1.88 5.80 5.42 5.98 5.82 0.18", "75 (Ga3) 1.83 1.96 5.24 4.90 5.42 5.27 0.20", "76 (Ga3) 1.83 1.98 5.29 4.91 5.49 5.30 0.10", "77 (Ga3) 1.84 2.10 6.56 6.13 6.76 6.58 0.31", "78 (Ga2Zn) 1.83 1.93 5.74 5.34 5.93 5.75 0.60", "79 (Ga2Zn) 1.84 1.92 6.50 6.10 6.67 6.51 0.46", "80 (Ga3) 1.84 2.07 5.16 4.86 5.30 5.17 0.19", "81 (Ga2Zn) 1.83 1.97 5.45 5.09 5.59 5.45 0.41", "82 (Ga3) 1.84 1.88 5.43 5.02 5.67 5.47 0.22", "83 (Ga2Zn) 1.85 2.00 5.45 5.15 5.61 5.46 0.49", "84 (Ga2Zn) 1.81 2.07 -5.28 -5.07 -5.45 -5.30 0.98", "85 (Ga2Zn) 1.83 1.94 6.51 6.16 6.68 6.52 0.30", "86 (Ga3Zn) 1.88 2.35 4.23 4.04 4.35 4.23 0.40", "87 (Ga2Zn) 1.83 1.92 6.65 6.35 6.74 6.66 0.33", "88 (Ga2Zn) 1.83 1.97 5.40 5.07 5.56 5.41 0.42", "89 (Ga2Zn) 1.80 2.11 4.62 4.25 4.83 4.63 0.55", "90 (GaZn2) 1.79 1.91 6.10 5.67 6.29 6.11 0.22", "91 (Ga3) 1.87 1.89 5.86 5.49 6.06 5.87 0.18", "92 (Ga3Zn) 1.90 2.29 -3.63 -3.52 -3.74 -3.65 0.82", "93 (Ga3) 1.85 1.89 5.00 4.62 5.24 5.02 0.05", "94 (Ga2Zn) 1.80 1.95 4.25 4.00 4.40 4.27 0.49", "95 (Ga2Zn) 1.82 2.04 6.02 5.65 6.16 6.03 0.74", "96 (Ga3Zn) 1.90 2.13 -2.27 2.15 -2.40 -2.29 0.97", "97 (Ga3) 1.89 1.94 6.94 6.62 7.09 6.96 0.12", "98 (Ga2Zn) 1.82 1.88 5.94 5.61 6.10 5.95 0.43", "99 (Ga3) 1.89 2.04 6.21 5.82 6.37 6.22 0.46", "100 (Ga2Zn) 1.82 2.00 5.74 5.38 5.91 5.75 0.26", "101 (Ga3) 1.85 2.02 6.63 6.25 6.83 6.64 0.19", "102 (Ga3) 1.83 2.04 6.86 6.44 7.03 6.88 0.08", "103 (Ga3) 1.86 1.90 5.63 5.28 5.80 5.65 0.45", "104 (Ga3Zn) 1.89 2.27 4.26 4.10 4.37 4.28 0.46", "105 (Ga3) 1.83 2.08 5.69 5.36 5.84 5.71 0.56", "106 (Ga3) 1.82 1.97 5.75 5.39 5.94 5.77 0.53", "107 (Ga3) 1.87 1.93 5.62 5.33 5.79 5.64 0.28", "108 (Ga3) 1.81 2.14 3.54 3.40 3.62 3.54 0.66", "109 (Ga2Zn) 1.87 1.99 -3.98 -3.81 -4.17 -4.02 0.65", "110 (Ga2Zn) 1.83 1.95 5.17 4.85 5.33 5.17 0.23", "111 (Ga3Zn) 1.84 2.14 3.00 2.86 3.05 2.99 0.73", "112 (Ga3) 1.86 1.93 3.09 2.86 3.23 3.10 0.20", "113 (GaZn2) 1.82 1.94 4.74 4.39 4.90 4.75 0.62", "114 (Ga2Zn) 1.85 2.00 5.16 4.84 5.32 5.16 0.29", "115 (Ga3) 1.83 1.97 5.32 4.94 5.52 5.33 0.29", "116 (Ga2Zn) 1.84 2.03 -5.48 -5.22 -5.66 -5.50 0.72", "117 (Ga2Zn) 1.81 1.92 6.84 6.44 7.00 6.86 0.32", "118 (Ga2Zn) 1.84 2.16 5.73 5.47 5.85 5.74 0.07", "119 (Ga3) 1.87 1.94 4.89 4.69 5.02 4.91 0.43", "120 (Ga2Zn) 1.82 2.08 5.94 5.52 6.13 5.96 0.30", "121 (Ga2) 1.77 1.80 -4.80 -4.44 -5.03 -4.82 0.75", "122 (Ga3) 1.86 1.90 6.27 5.83 6.47 6.28 0.52", "123 (Ga2Zn) 1.86 1.87 6.00 5.57 6.21 6.02 0.13", "124 (Ga3) 1.80 1.95 5.23 4.78 5.47 5.24 0.17", "125 (Ga2Zn) 1.80 2.10 5.18 4.83 5.37 5.19 0.28", "126 (Ga3) 1.82 2.01 5.10 4.82 5.25 5.12 0.76", "127 (Ga3) 1.86 1.90 5.61 5.19 5.83 5.63 0.06", "128 (Ga4) 1.88 2.14 -1.82 -1.73 -1.89 -1.82 0.79", "129 (Ga3) 1.82 1.93 6.38 5.95 6.55 6.40 0.14", "130 (Ga3) 1.78 2.09 5.29 4.88 5.47 5.30 0.59", "131 (Ga2Zn) 1.82 1.98 5.55 5.16 5.73 5.56 0.23", "132 (Ga3) 1.84 1.97 5.97 5.58 6.20 5.99 0.05", "133 (Ga3) 1.82 1.88 5.40 5.02 5.60 5.42 0.40", "134 (Ga3Zn) 1.87 2.23 3.32 3.16 3.45 3.34 0.50", "135 (Ga3) 1.89 1.98 3.59 3.48 3.62 3.60 0.16", "136 (Ga2Zn) 1.84 2.10 4.95 4.55 5.18 4.96 0.42", "137 (Ga3) 1.84 1.99 5.19 4.79 5.40 5.20 0.14", "138 (Ga2Zn) 1.87 1.99 5.43 5.08 5.65 5.44 0.60", "139 (Ga2Zn) 1.81 1.95 6.32 6.03 6.45 6.34 0.80", "140 (Ga2Zn) 1.82 2.06 4.49 4.25 4.65 4.49 0.70", "141 (Ga2Zn) 1.84 1.96 4.74 4.47 4.87 4.75 0.75", "142 (Ga2Zn) 1.84 2.07 -5.11 -4.84 -5.29 -5.13 0.87", "143 (Ga2Zn) 1.81 2.27 -4.65 -4.40 -4.81 -4.66 0.92", "144 (Ga3) 1.79 1.99 5.10 4.91 5.16 5.11 0.60", "145 (Ga3) 1.86 1.92 5.08 4.76 5.29 5.09 0.65", "146 (Ga3) 1.83 2.06 4.91 4.61 5.09 4.92 0.64", "147 (Ga3) 1.87 1.91 5.91 5.59 6.10 5.93 0.34", "148 (Ga3) 1.85 2.04 6.32 5.93 6.48 6.33 0.31", "149 (Ga2Zn) 1.84 1.99 5.00 4.59 5.19 5.01 0.80", "150 (Ga3) 1.80 2.12 4.75 4.36 4.99 4.76 0.71", "151 (Ga2Zn) 1.80 2.15 -4.76 -4.44 -5.02 -4.80 0.66", "152 (Ga2Zn2) 1.89 2.04 3.06 2.97 3.13 3.07 0.67", "153 (Ga3) 1.86 1.93 4.88 4.51 5.09 4.88 0.50", "154 (Ga3Zn) 1.91 2.39 2.83 2.65 2.95 2.84 0.37", "155 (Ga3) 1.85 2.05 5.87 5.59 6.00 5.89 0.20", "156 (Ga3) 1.85 1.93 5.00 4.71 5.12 5.01 0.36", "157 (Ga3) 1.80 1.91 4.85 4.57 4.97 4.87 0.59", "158 (Ga3) 1.82 2.04 4.94 4.52 5.17 4.95 0.54", "159 (Ga3) 1.85 1.89 5.67 5.30 5.88 5.69 0.31", "160 (Ga3) 1.86 1.95 6.32 5.97 6.49 6.34 0.67", "161 (Ga2Zn) 1.84 1.98 5.49 5.19 5.64 5.51 0.52", "162 (Ga3) 1.86 1.88 6.17 5.84 6.34 6.20 0.33", "163 (Ga2Zn) 1.83 2.01 6.35 6.04 6.48 6.37 0.20", "164 (Ga2Zn) 1.84 2.11 5.01 4.70 5.18 5.03 0.80", "165 (Ga3) 1.86 2.02 6.26 5.85 6.43 6.28 0.28", "166 (Ga3) 1.86 1.96 6.95 6.55 7.13 6.98 0.17", "167 (Ga2Zn) 1.80 2.03 3.95 3.71 4.09 3.97 0.62", "168 (Ga3) 1.87 1.98 4.42 4.19 4.50 4.43 0.44", "169 (Ga2Zn) 1.83 2.02 5.30 4.85 5.52 5.31 0.57", "170 (Ga2Zn) 1.80 1.97 4.89 4.49 5.11 4.91 0.70", "171 (Ga2Zn) 1.86 1.93 5.48 5.08 5.69 5.49 0.30", "172 (Ga3) 1.81 1.92 4.81 4.42 5.01 4.83 0.47", "173 (Ga3) 1.82 1.95 4.54 4.27 4.71 4.55 0.25"], "mean_size_of_C_Q_MHz": {"all": {"r²SCAN": 5.22, "LAK": 4.9, "HSE06": 5.39, "semicore r²SCAN": 5.24}, "the 92 with 3 metals": {"r²SCAN": 5.43, "LAK": 5.09, "HSE06": 5.6, "semicore r²SCAN": 5.44}, "the 9 with 4 metals": {"r²SCAN": 3.16, "LAK": 3.02, "HSE06": 3.26, "semicore r²SCAN": 3.17}}}, "run_times": ["r²SCAN ground state, with core levels and field gradients, in VASP (174 atoms): 826 s on 16 vCPUs (AMD EPYC).", "LAK ground state, with core levels and field gradients, in VASP (174 atoms): 458 s on 16 vCPUs (Intel Xeon).", "HSE06 ground state, with core levels and field gradients, in VASP (174 atoms): 3,705 s on 16 vCPUs (AMD EPYC).", "semicore r²SCAN ground state, with core levels and field gradients, in VASP (174 atoms): 3,146 s on 16 vCPUs (AMD EPYC)."]}